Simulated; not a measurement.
{"formula": "AlSiP3", "space_group": "Pnma", "property": "point defect", "of": {"defect": "Ge on P's site", "site": ["P", "8d", 0.1101, 0.0588, 0.6068]}, "method": {"name": "HSE06 supercell at one k-point, with the atoms held where r²SCAN left them after a search in PBEsol, and corrected for its size", "program": "VASP 6.6.1, with our DFT code for the band gap and the permittivities, and pydefect 0.10.1 for the correction", "known_error": "Only two deep acceptors' levels were checked, which were 0.06 and 0.13 eV deeper than measured."}, "notes": ["Charges from +1 to −1 were calculated, in a supercell of 80 atoms whose images lie 11.8 Å apart. There, at one mean-value k-point, away from Γ, VASP relaxed nine defect structures with PBEsol, and then, with r²SCAN, the best at each charge that the defect held. A relaxation stops, often at its first step in the second functional, once it is predicted to gain under 4 meV more in the first or 8 meV in the second, and that gain is counted. One that runs out of steps may have up to 50 meV left. The size correction (after Kumagai and Oba) uses a static permittivity of 15 to 22 by axis. Of two sites it is on the one that is lowest at a charge of −1, by 0.02 eV in PBEsol. Its other charges were started only there, and on another site its levels may differ.", "Only the nearest neighbours are listed, so longer bonds may be left out."], "caution": "Some of these results are doubtful; see the notes after them.", "values": {"host_band_gap_eV": 0.87, "stable_charges": [0, -1], "transition_levels": [{"charges": "0/-1", "above_valence_band_eV": null, "below_conduction_band_eV": null}]}, "structure": {"cell": {"a": 5.886, "b": 9.886, "c": 6.114}, "sites": [["Al", "4a", 0, 0, 0], ["Si", "4c", 0.0001, 0.25, 0.4378], ["P", "4c", 0.1136, 0.25, 0.0878], ["P", "8d", 0.1101, 0.0588, 0.6068]], "relaxed_in": "r²SCAN", "starting_structure": "a measured one from the Crystallography Open Database"}, "ground_state": {"method": "r²SCAN", "program": "our DFT code", "energy_above_hull_meV_per_atom": 12, "magnetic_order": "none"}, "notes_on_the_results": {"notes": ["VASP then ran HSE06 on three of the defect's structures and on the perfect cell, with the atoms held. Those are the states that were stable in r²SCAN or might become so, and the hybrid hasn't tested any other charge. The valence-band top is the perfect cell's highest level, moved by r²SCAN's step from its k-point to the true top, and the gap of 0.9 eV is HSE06's by our DFT code.", "A carrier is widely spread in the hybrid. In so small a cell its exchange with itself and the size correction then make its level too deep, so that isn't settled. In our tests such acceptors came out 0.15 to 0.35 eV deeper than measured.", "As the Fermi level rises through the gap, the defect's charge goes from 0 to −1. (0/−1) isn't settled, and came out 0.28 eV above the valence-band top and 0.60 eV below the conduction-band bottom. No positive state was found to be stable in the gap (though the crossing (+1/0) lies only 0.05 eV inside the valence band).", "Counting from the valence-band top, the study from r²SCAN's energies, in the same gap, has (0/−1) at 0.13 eV.", "At a charge of −1, it has 1 P at 2.33 Å, 1 Si at 2.34 Å and 2 Al at 2.47 to 2.52 Å, where P had 1 P at 2.18 Å, 1 Si at 2.25 Å and 2 Al at 2.46 to 2.56 Å. At a charge of 0, with one unpaired electron and 31% of the atoms' spin on one Ge, it has 1 P at 2.32 Å, 1 Si at 2.35 Å and 2 Al at 2.55 Å, where P had 1 P at 2.18 Å, 1 Si at 2.25 Å and 2 Al at 2.46 to 2.56 Å.", "At a charge of 0 a carrier has a wide orbital, which in so small a cell gains up to 0.09 eV too much by exchange with itself, so it may be bound that much less.", "The remaining notes are on the crystal's structure and ground state.", "At its size, the gap in r²SCAN is typically 20 to 40% too narrow, by our tests, and can be under half the real one."]}, "run_times": {"this_property": ["Our DFT code, r²SCAN single point (20 atoms, 36 k-points): 7 s on 4 vCPUs (AMD EPYC).", "Our DFT code, HSE06 single point with band energies (20 atoms, 75 k-points, bands at 6 k-points): 4.6 min on 16 vCPUs (AMD EPYC).", "Our DFT code, r²SCAN single point with band energies (20 atoms, 75 k-points, bands at 4 k-points): 11 s on 4 vCPUs (AMD EPYC).", "Our DFT code, r²SCAN DFPT Γ-point phonons, permittivity and Born charges with their ground state (20 atoms, 48 k-points, 280-point k-mesh for the density and further k-points of its own for the field's response): 88 s on 16 vCPUs (AMD EPYC).", "pydefect, finite-size charge corrections, 11 runs: 2 to 3 s each on 4 vCPUs (AMD EPYC), summing to 30 s.", "Its runs, timed or not, include those on the perfect crystal, and the semilocal search for the defect's structures."]}}